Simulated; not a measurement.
{"formula": "MnC5O5I", "space_group": "Cmcm", "property": "band gap", "method": {"name": "HSE06, without phonons or spin–orbit coupling, but for the values that name the coupling", "program": "dft", "known_error": ""}, "notes": ["The change that spin–orbit coupling makes to the gap is from HSE06 made self-consistent with it.", "Coordinates of k are in the reciprocal axes of the conventional cell."], "structure": {"cell": {"a": 7.407, "b": 10.693, "c": 10.333}, "sites": [["Mn", "4c", 0, 0.1483, 0.25], ["C", "4c", 0, 0.3184, 0.25], ["C", "16h", 0.181, 0.1362, 0.1252], ["O", "4c", 0, 0.4251, 0.25], ["O", "16h", 0.2053, 0.3746, 0.5523], ["I", "4c", 0, 0.8933, 0.25]], "relaxed_in": "r²SCAN+U+rVV10 (U = 1.7 eV on Mn)", "starting_structure": "a measured one from the Crystallography Open Database"}, "values": {"band_gap_eV": 3.73, "gap_type": "indirect", "valence_top_at": "Γ", "conduction_bottom_at": "zone-boundary point k = (0, 1, 0)", "least_direct_gap_eV": 3.84, "least_direct_gap_at": "zone-boundary point k = (0, 1, 0)", "band_gap_with_spin_orbit_eV": 3.51, "least_direct_gap_with_spin_orbit_eV": 3.57}, "ground_state": {"method": "r²SCAN+U+rVV10", "program": "dft", "energy_above_hull_meV_per_atom": 478, "band_gap_eV": 2.9, "band_gap_with_spin_orbit_eV": 2.7, "magnetic_order": "none"}, "notes_on_the_results": {"notes": ["The remaining notes are on the crystal's structure and ground state.", "Its volume ends 6% smaller than in the measured structure from which it began. The calculation leaves out thermal and zero-point expansion."]}, "run_times": {"this_property": ["HSE06 single point (24 atoms, 32 k-points): 32 s on 16 vCPUs (Intel Xeon).", "r²SCAN single point (24 atoms, 32 k-points): 23 s on 4 vCPUs (Intel Xeon).", "r²SCAN single point (24 atoms, 96 k-points): 11 s on 16 vCPUs (Intel Xeon).", "r²SCAN single point with band energies (24 atoms, 32 k-points, bands at 54 k-points): 15 s on 16 vCPUs (Intel Xeon).", "r²SCAN single point with band energies, 2 runs (24 atoms, 32 k-points): 23 s (bands at 10 k-points) and 28 s (bands at 8 k-points) on 4 vCPUs (Intel Xeon).", "HSE06 single point with band energies, 2 runs (24 atoms): 39 s (32 k-points, bands at 1 k-point) and 39 s (16 k-points, bands at 4 k-points) on 16 vCPUs (Intel Xeon).", "r²SCAN+SOC single point with band energies (24 atoms, 18 k-points, with a search for the band edges over many further k-points): 19 s on 16 vCPUs (Intel Xeon).", "HSE06+SOC single point (24 atoms, 16 k-points): 2.3 min on 16 vCPUs (Intel Xeon).", "Together these used 83 vCPU-minutes.", "Of these, the runs added for a hybrid functional (methods run: HSE06) used 8.5 vCPU-minutes.", "Of these, the runs added for HSE06 with spin–orbit coupling (methods run: r²SCAN, HSE06, r²SCAN+SOC, HSE06+SOC) used 75 vCPU-minutes.", "A calculation may also rest on runs that weren't added for it."]}}